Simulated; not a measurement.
{"formula": "TaC", "space_group": "Fm-3m", "property": "the elastic constants, and the bulk, shear and Young's moduli", "method": {"name": "small strains, starting from the crystal as relaxed in OFR2", "program": "VASP 6.6.1", "run_in": "OFR2", "as_run": ["VASP strained the relaxed crystal, in OFR2."], "in_general": "The cell is strained slightly along each independent direction, its atoms are relaxed, and the elastic constants are read from the stresses, in the ground state's own method and magnetic order. The moduli are Hill's means for a dense polycrystal at 0 K. They say how a perfect crystal gives at first, and nothing of when it yields or breaks. Our DFT code, VASP or ABINIT gives the forces and stresses, and our own scripts fit the constants to them. Outside our DFT code they also relax the atoms, and they correct VASP's stress for its cutoff."}, "notes": ["VASP strained the relaxed crystal, in OFR2."], "values": {"bulk_modulus_in_GPa": 337, "shear_modulus_in_GPa": 222, "Young's_modulus_in_GPa": 545}, "structure": {"cell": {"a": 4.457}, "sites": [["Ta", "4a", 0, 0, 0], ["C", "4b", 0.5, 0.5, 0.5]], "relaxed_in": "OFR2", "starting_structure": "a measured one from the Crystallography Open Database"}, "notes_on_the_results": {"notes": ["Elastic constants in GPa (atoms relaxed under strains of about 2%): C₁₁ = 744, C₁₂ = 133, C₄₄ = 178.", "A polycrystal, by Hill's mean: bulk modulus 337 GPa, shear modulus 222 GPa, Young's modulus 545 GPa, Poisson's ratio 0.23."]}, "run_times": {"this_calculation": ["The learned potential PET-OMat, finite-difference Hessian to precondition DFT's relaxation, 2 runs (2 atoms): 1 s each on 4 vCPUs (Intel Xeon).", "VASP, OFR2 relaxation in a fixed cell for the elastic constants, 2 runs (2 atoms, 26×26×26 k-mesh, 1 step): 4.1 to 5.2 min each on 16 vCPUs (AMD EPYC).", "Together these used 2.5 vCPU-hours."]}}